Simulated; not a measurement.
{"formula": "CsCdAuS2", "space_group": "Cmme", "property": "electric field gradients and quadrupole couplings", "method": {"name": "r²SCAN+rVV10", "program": "dft", "known_error": "These runs use's own PAW data, which differ from the ground state's."}, "notes": ["The gradients are for atoms at rest. Vzz is the tensor's principal value of largest size. A coupling is the size of eQVzz/h, for the isotope's tabulated quadrupole moment Q (Stone, IAEA, INDC(NDS)-0833, 2021).", "Spin–orbit coupling is left out, which can move the gradients at and beside Au. In our tests it moved some heavy elements' by next to nothing, and Bi's in Bi₂Se₃ by over half.", "The remaining notes are on the crystal's structure and ground state.", "The gap in r²SCAN+rVV10 is typically 20 to 30% too narrow, by our tests.", "With spin–orbit coupling a gap in r²SCAN+rVV10 is usually too narrow, so it needn't be nearer the real one than the gap without."], "values": {"sites": {"Cs": {"Vzz_1e21_V_per_m2": 3.06, "asymmetry": 0.05, "isotope": "133Cs", "quadrupole_coupling_size_MHz": 0.254, "highest_NQR_line_MHz": 0.054}, "Cd": {"Vzz_1e21_V_per_m2": 5.66, "asymmetry": 0.02}, "Au": {"Vzz_1e21_V_per_m2": -53.7, "asymmetry": 0.41, "Vzz_axis": "towards a neighbouring S", "isotope": "197Au", "quadrupole_coupling_size_MHz": 710, "highest_NQR_line_MHz": 365}, "S": {"Vzz_1e21_V_per_m2": 4.34, "asymmetry": 0.53, "isotope": "33S", "quadrupole_coupling_size_MHz": 7.29, "highest_NQR_line_MHz": 3.81}}}, "structure": {"cell": {"a": 6.532, "b": 13.949, "c": 6.056}, "sites": [["Cs", "4g", 0, 0.25, 0.2713], ["Cd", "4a", 0.25, 0, 0], ["Au", "4d", 0, 0, 0.5], ["S", "8m", 0, 0.1103, 0.7869]], "relaxed_in": "r²SCAN+rVV10", "starting_structure": "a measured one from the Crystallography Open Database"}, "ground_state": {"method": "r²SCAN+rVV10", "program": "dft", "energy_above_hull_meV_per_atom": 0, "magnetic_order": "none"}, "notes_on_the_results": {"notes": ["By Löwdin's projections in the DFT code, Au's d orbitals hold 9.67 electrons, and dxy + dx²−y² − (dxz + dyz)/2 − dz² is +0.24, with z along the axis of Vzz. These counts move charge from anions to cations, so they compare only between sites with like neighbours, and to about 0.03 electron. A positive imbalance makes Vzz more positive, but uneven p orbitals, which aren't counted, often outweigh it.", "The gradient at Au is less sure than the known error says. Those of linear gold(I) were 11 to 38% too small, and those of square-planar gold(III) up to 1.9 mm/s off, most of all where the measured one is near zero."]}, "run_times": {"this_property": ["r²SCAN+rVV10 single point with electric field gradients (10 atoms, 144 k-points): 23 s on 4 vCPUs (Intel Xeon).", "r²SCAN+rVV10 single point (10 atoms, 144 k-points): 23 s on 4 vCPUs (AMD EPYC).", "Together these used 3.1 vCPU-minutes."]}}